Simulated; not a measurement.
{"step": "CHNH* → CNH* + H*", "face": "Mo(321)", "about": "Part of a network of reactions for the thermal atomic layer deposition of Mo on itself. The slab was cut from the crystal at rev-vdW-DF2's lattice (a = 3.149 Å), and is 8.2 Å thick, with its lowest 45% of atoms held. It has narrow (110) terraces, between close-packed steps. In rev-vdW-DF2's tests of this slab with Cl, CO and an adatom, a finer k-mesh than the energies' moved an energy of adsorption by up to 0.02 eV (0.9%), a wider cell (where the site was the same) by 0.010 eV (0.5%), and more held layers by 0.007 eV (0.4%), where the percentages are of those energies' mean size.", "method": "Plane-wave PAW DFT in our DFT code. rev-vdW-DF2 made the structures and vibrations, from starts that learned potentials proposed, and r²SCAN+rVV10, optB88-vdW and RPBE are single points on those structures. optB88-vdW is close kin to rev-vdW-DF2, so their agreement shows little, and RPBE has no dispersion, so it binds large fragments too weakly. A star marks what is adsorbed. Each fragment is alone in its cell on a clean face, where a film that grows is crowded and rough. Energies are electronic, with no zero-point energy unless they say so. The slab is Mo66, with its lowest 30 atoms held, in a cell of 1.11 nm² by 25 Å, with a dipole correction. Its k-mesh is 2×2 shifted for structures and 3×3 for energies, which are extrapolated from a Gaussian smearing of 0.2 eV. Each energy had a search for lower electronic states. rev-vdW-DF2's also tested for a magnet, and the other methods have spin only where it found one. Wavenumbers are with the slab held still, so by the reduced mass the stretch of a bond to one of its atoms is too low, by up to about half where that atom is much the lighter. Reactants and products are each at their lowest found, and apart, from runs that aren't among those timed here. Atoms count as bonded within 1.22 times the sum of their covalent radii plus 0.1 Å, and hollows of different stacking aren't told apart.", "search": "The learned potential PET-MAD began 18 scans and 40 guesses with the bonds half made, and refined the lowest, which it also tried at 24 other places. Another learned potential climbed from 32 copies of the lowest tops. DFT tried 3 of the lowest paths, and a lower one may exist. Moves between sites and conformers are taken to be faster than the step. One calculator jumped between all these structures, which is the likely cause of any warning on its trajectory's energy.", "known_errors": ["Against 15 barriers of small molecules on Ru, Rh, Ir and NiAl, derived from measurements (three are those of functionals that match molecular beams, one of them RPBE), the mean absolute error was 0.41 eV (46% of the mean size) in rev-vdW-DF2, 0.50 (55%) in r²SCAN+rVV10, 0.35 (39%) in optB88-vdW and 0.16 (18%) in RPBE. On average rev-vdW-DF2 put the 7 from the gas 0.56 eV (77%) too low, the 5 splittings on the surface 0.29 eV (31%) too low and the 3 recombinations 0.28 eV (22%) too high. In rev-vdW-DF2, 29 differences between them of over 0.2 eV (0.87 on average) were 58% off, and 86% had the right sign. So rev-vdW-DF2 missed our pass mark (0.2 eV and 25%, with differences under 50% off and 85% right in sign). RPBE met it. Trends between faces are barely tested. No measured case had a halogen, a precursor or a large ligand, or was on Mo or a silicide.", "A random 162 steps were searched again on PET-MAD alone, about three times as hard and from another seed. In rev-vdW-DF2 its top was over 0.1 eV lower (about 14% of a typical barrier) in 24, and that much higher in 11. Only 10 of the lower ones were converged saddles that lead to the products, and those were at most 0.5 eV lower.", "As a test of the program alone, VASP made r²SCAN+rVV10 single points on the same structures for 1099 steps of smaller fragments without spin. Its barriers differed from our DFT code's by a mean 0.004 eV (0.6% of their mean size), and by at most 0.03."], "outcome": "The top is a saddle that was converged on DFT's forces, with a negative curvature along its mode. DFT relaxations from its two sides gave the structures before and after it. Those could stop at 0.05 eV/Å, so either may be a shelf and no true minimum.", "top_above_the_reactants_eV": {"rev-vdW-DF2": 0.54, "r²SCAN+rVV10": 0.6, "optB88-vdW": 0.59, "RPBE": 0.61, "range": "0.07 eV, 12% of their mean size (0.06 eV without RPBE)"}, "reaction_energy_eV": {"rev-vdW-DF2": -0.41, "r²SCAN+rVV10": -0.45, "optB88-vdW": -0.41, "RPBE": -0.39, "range": "0.06 eV, 14% of their mean size (0.04 eV without RPBE)", "signs": "agree"}, "rates": {"about": "By transition-state theory, at kT/h over the highest in free energy of the top and the two sides, with no tunnelling, diffusion or count of equivalent paths. Where two fragments meet, a constant is per site, and is to be multiplied by both coverages. The adsorbate's atoms vibrate harmonically on a rigid slab, with imaginary modes and those under 50 cm⁻¹ raised to that, which understates the entropy of what is loosely bound.", "°C": [200, 300, 400], "forward": {"rev-vdW-DF2_zero_point_change_to_the_top_eV": -0.17, "rev-vdW-DF2_prefactor_over_the_top_at_300_°C_per_s": "1.0e+13", "log10_rate_constant_per_s": {"rev-vdW-DF2": [9.0, 9.8, 10.3], "r²SCAN+rVV10": [8.4, 9.3, 9.9], "optB88-vdW": [8.4, 9.3, 9.9], "RPBE": [8.2, 9.1, 9.8], "range": [0.8, 0.7, 0.5], "range_without_RPBE": [0.6, 0.5, 0.4]}}, "backward": {"rev-vdW-DF2_zero_point_change_to_the_top_eV": -0.04, "rev-vdW-DF2_prefactor_over_the_top_at_300_°C_per_s": "8.3e+12", "log10_rate_constant_per_s": {"rev-vdW-DF2": [3.2, 5.0, 6.2], "r²SCAN+rVV10": [2.2, 4.1, 5.5], "optB88-vdW": [2.7, 4.5, 5.8], "RPBE": [2.6, 4.5, 5.8], "range": [1.0, 0.9, 0.7], "range_without_RPBE": [1.0, 0.9, 0.7]}}}, "in_rev-vdW-DF2": {"apart": {"CHNH*": "C to 3 Mo; N to 3 Mo", "CNH*": "C to 4 Mo; N to 2 Mo", "H*": "H to 2 Mo"}, "along_the_path": {"before": {"eV_against_the_top_on_the_structures_mesh": -0.34, "parting_C1–H2_Å": 1.15, "bonded": "C to 4 Mo; H to 1 Mo; N to 2 Mo"}, "top": {"eV_against_the_top_on_the_structures_mesh": 0.0, "parting_C1–H2_Å": 1.49, "bonded": "C to 4 Mo; H to 1 Mo; N to 2 Mo"}, "after": {"eV_against_the_top_on_the_structures_mesh": -0.71, "parting_C1–H2_Å": 2.74, "bonded": "C to 4 Mo; H to 3 Mo; N to 2 Mo"}}, "at_the_top": {"bonds_to_the_slab_Å": {"C1–Mo(s)": [2.14, 2.17, 2.47, 2.47], "H2–Mo(s)": [1.85], "N3–Mo(s)": [2.17, 2.27]}, "own_bonds_Å": {"C1–N3": 1.41, "N3–H4": 1.03}, "bader_charge_e": -1.31, "bader_charges_e": {"C1": -0.33, "H2": -0.17, "N3": -1.17, "H4": 0.36}, "work_function_eV": {"clean": 4.45, "with_it": 4.2}, "d_band_centre_of_the_bonded_atoms_when_clean_eV": -0.19, "largest_move_of_a_slab_atom_Å": 0.18, "wavenumbers_cm-1": "866i 227 276 295 426 448 533 634 1051 1149 1550 3289", "structure_Å": "C1 0.00 0.00 0.23; H2 0.69 1.19 0.82; N3 -0.97 -0.43 1.16; H4 -0.73 -0.39 2.16; Mo(s) -1.06 0.39 -1.58; Mo(s) 1.01 -1.53 -1.44; Mo(s) 1.80 0.86 -0.63; Mo(s) -0.96 -2.26 0.00; Mo(s) -2.98 -0.36 0.11"}}, "run_times": ["a search for a fragment's poses with the learned potential PET-MAD (70 atoms): 158 s on 16 vCPUs (Intel Xeon).", "a search for a step's saddles with the learned potential PET-MAD (70 atoms): 569 s on 16 vCPUs (AMD EPYC).", "rev-vdW-DF2 search for a saddle and its ends in our DFT code, with the learned potential PET-MAD choosing the steps, 2 runs (70 atoms): 450 to 658 s each on 16 vCPUs (AMD EPYC).", "rev-vdW-DF2 relaxation of a slab in our DFT code (66 atoms): 29 s on 16 vCPUs (AMD EPYC).", "rev-vdW-DF2 single point on a slab in our DFT code, with a search for lower electronic states, 3 runs (66 to 70 atoms): 16 to 409 s each on 16 vCPUs (AMD EPYC, Intel Xeon).", "r²SCAN+rVV10 single point on a slab in our DFT code, with a search for lower electronic states, 2 runs (66 to 70 atoms): 117 to 404 s each on 16 vCPUs (AMD EPYC, Intel Xeon).", "optB88-vdW single point on a slab in our DFT code, with a search for lower electronic states, 2 runs (66 to 70 atoms): 36 to 51 s each on 16 vCPUs (AMD EPYC).", "RPBE single point on a slab in our DFT code, with a search for lower electronic states, 2 runs (66 to 70 atoms): 34 to 56 s each on 16 vCPUs (AMD EPYC).", "searches for saddles and their ends with a learned potential, and not DFT (70 atoms): 17 s on one shared H100.", "rev-vdW-DF2 force constants of an adsorbate by finite differences in our DFT code (70 atoms): 696 s on 16 vCPUs (Intel Xeon)."]}